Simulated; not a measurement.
{"fragment": "CH3Cl", "formula": "CH3Cl", "face": "NiSi(010)", "about": "Part of a network of reactions for the thermal atomic layer deposition of NiSi on itself. The slab was cut from the crystal at rev-vdW-DF2's lattice (a = 5.156, b = 3.364, c = 5.600 Å), and is 6.7 Å thick, with its lowest 40% of atoms held and Ni and Si outermost. In rev-vdW-DF2 its surface energy is 16% above that of the lowest face that was tried, (111), at chemical potentials midway between those of the film's equilibria with its two neighbouring solids. In rev-vdW-DF2's tests of this slab with Cl, CO and an adatom, a finer k-mesh than the energies' moved an energy of adsorption by up to 0.01 eV (0.9%), a wider cell (where the site was the same) by 0.05 eV (3.9%), and more held layers by 0.03 eV (2.3%), where the percentages are of those energies' mean size. Large adsorbates in the wide cell also shift the top atoms sideways, by up to 0.5 Å, which those tests don't cover. ", "method": "Plane-wave PAW DFT. rev-vdW-DF2 made the structures and vibrations, from starts that learned potentials proposed, and r²SCAN+rVV10, optB88-vdW and RPBE are single points on those structures. optB88-vdW is close kin to rev-vdW-DF2, so their agreement shows little, and RPBE has no dispersion, so it binds large fragments too weakly. A star marks what is adsorbed. Each fragment is alone in its cell on a clean face, where a film that grows is crowded and rough. Energies are electronic, with no zero-point energy unless they say so. The slab is Ni40Si40, with its lowest 32 atoms held, in a cell of 1.16 nm² by 25 Å, with a dipole correction. Its k-mesh is 2×2 shifted for structures and 3×3 shifted for energies, which are extrapolated from a Gaussian smearing of 0.2 eV. Each energy had a search for lower electronic states. rev-vdW-DF2's also tested for a magnet, and the other methods have spin only where it found one. Free molecules and solids were relaxed in rev-vdW-DF2 too, in cells and meshes of their own, and each method has one cutoff for them and the slab. Atoms count as bonded within 1.22 times the sum of their covalent radii plus 0.1 Å, and hollows of different stacking aren't told apart. Wavenumbers are with the slab held still, so by the reduced mass the stretch of a bond to one of its atoms is too low, by up to about half where that atom is much the lighter.", "search": "The learned potential PET-MAD relaxed 40 starts, which were made by docking it at random sites. It then tried 16 changes to the lowest. Another learned potential relaxed 96 more starts. DFT relaxed 5 of the proposed structures.", "known_errors": ["Against 9 binding energies of H, O and small molecules on Ru, Rh and Ir, derived from measurements, the mean absolute error was 0.33 eV (29% of the mean size) in rev-vdW-DF2, 0.49 (43%) in r²SCAN+rVV10, 0.33 (29%) in optB88-vdW and 0.29 (25%) in RPBE. In rev-vdW-DF2, all of them were too strong. RPBE's error is mostly that of NH₃ and two alkanes, which it binds too weakly or not at all. In rev-vdW-DF2, 7 differences between them of over 0.2 eV (0.61 on average) were 25% off, and 100% had the right sign. So rev-vdW-DF2 missed our pass mark (0.2 eV and 25%, with differences under 50% off and 85% right in sign). Trends between faces are barely tested. No measured case had a halogen, a precursor or a large ligand, or was on Mo or a compound.", "A random 75 early fragments were searched again, about three times as hard and from another seed. In rev-vdW-DF2 that found a state over 0.1 eV lower (3% of a mean formation energy) in 6 of them, by at most 0.8 eV. The larger ones among them had had about 50 to 65 starts on PET-MAD, where later ones have 112."], "adsorption_energy_eV": {"reaction": "CH3Cl(g) → CH3Cl*", "rev-vdW-DF2": -0.38, "r²SCAN+rVV10": -0.46, "optB88-vdW": -0.42, "RPBE": 0.15, "range": "0.61 eV, 173% of their mean size (0.08 eV without RPBE)", "signs": "differ, but only by RPBE's"}, "formation_energy_eV": {"reaction": "CH4(g) + HCl(g) → CH3Cl* + H2(g)", "rev-vdW-DF2": 0.47, "r²SCAN+rVV10": 0.49, "optB88-vdW": 0.41, "RPBE": 1.08, "range": "0.67 eV, 109% of their mean size (0.08 eV without RPBE)", "signs": "agree"}, "desorption": {"about": "Whole, by detailed balance with an ideal gas, assuming that every collision sticks with no barrier, on 15 sites a nm². It may react sooner. The adsorbate's atoms vibrate harmonically on a rigid slab, with imaginary modes and those under 50 cm⁻¹ raised to that, which understates the entropy of what is loosely bound.", "°C": [200, 300, 400], "rev-vdW-DF2_zero_point_change_on_adsorbing_eV": 0.02, "free_energy_of_adsorption_at_10_Pa_eV": {"rev-vdW-DF2": [0.69, 0.9, 1.11], "r²SCAN+rVV10": [0.62, 0.83, 1.03], "optB88-vdW": [0.66, 0.87, 1.08]}, "log10_rate_constant_per_s": {"rev-vdW-DF2": [11.4, 12.0, 12.3], "r²SCAN+rVV10": [10.6, 11.3, 11.7], "optB88-vdW": [11.1, 11.7, 12.0], "range": [0.8, 0.7, 0.6]}, "unbound_at_this_structure_or_too_weakly_bound_for_a_rate_in": ["RPBE"]}, "in_rev-vdW-DF2": {"bonded": "Cl to 1 Ni", "bonds_to_the_slab_Å": {"Cl5–Ni(s)": [2.49]}, "own_bonds_Å": {"C1–H2": 1.09, "C1–H3": 1.09, "C1–H4": 1.09, "C1–Cl5": 1.81}, "bader_charge_e": 0.01, "bader_charges_e": {"C1": 0.1, "H2": 0.06, "H3": 0.06, "H4": 0.06, "Cl5": -0.28}, "work_function_eV": {"clean": 5.01, "with_it": 4.35}, "d_band_centre_of_the_bonded_atoms_when_clean_eV": -1.77, "largest_move_of_a_slab_atom_Å": 0.17, "wavenumbers_cm-1": "25 53 67 100 108 147 647 983 986 1311 1413 1415 2973 3074 3090", "poses_and_their_eV_above_it_on_the_structures_mesh": [["Cl to 1 Ni", 0.0], ["no bond to the slab", 0.06]], "structure_Å": "C1 0.00 0.00 3.40; H2 -0.15 0.34 4.43; H3 0.84 -0.69 3.31; H4 -0.91 -0.44 2.99; Cl5 0.39 1.47 2.41; Ni(s) 0.99 0.83 0.07"}, "run_times": ["a search for a fragment's poses with the learned potential PET-MAD (85 atoms): 211 s on 16 vCPUs (AMD EPYC).", "relaxations with a learned potential, and not DFT (85 atoms): 16 s on one shared H100.", "rev-vdW-DF2 relaxation of a slab, 6 runs (80 to 85 atoms): 40 to 606 s each on 16 vCPUs (AMD EPYC, Intel Xeon).", "rev-vdW-DF2 single point on a slab, with a search for lower electronic states, 3 runs (80 to 85 atoms): 38 to 545 s each on 16 vCPUs (AMD EPYC, Intel Xeon).", "r²SCAN+rVV10 single point on a slab, with a search for lower electronic states, 2 runs (80 to 85 atoms): 415 to 477 s each on 16 vCPUs (Intel Xeon).", "optB88-vdW single point on a slab, with a search for lower electronic states, 2 runs (80 to 85 atoms): 35 to 63 s each on 16 vCPUs (AMD EPYC).", "RPBE single point on a slab, with a search for lower electronic states, 2 runs (80 to 85 atoms): 28 to 73 s each on 16 vCPUs (AMD EPYC, Intel Xeon).", "rev-vdW-DF2 force constants of an adsorbate by finite differences in the DFT code (85 atoms): 831 s on 16 vCPUs (Intel Xeon)."]}